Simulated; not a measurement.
{"step": "Ti(N(CH3)2)3(NH2)(Cp)* → Ti(HN(CH3)2)(N(CH3)2)2Cp(NH)*", "abbreviations": {"Cp": "cyclopentadienyl, C5H5"}, "face": "TiN(100)", "about": "Part of a network of reactions for the thermal atomic layer deposition of TiN on itself. The slab was cut from the crystal at rev-vdW-DF2's lattice (a = 4.230 Å), and is 6.4 Å thick, with its lowest 50% of atoms held and N and Ti outermost. In rev-vdW-DF2 it had the lowest surface energy of 6 endings with the film's own formula, of 6 low-index faces that aren't polar, each in its smallest cell. In rev-vdW-DF2's tests of this slab with Cl, CO and an adatom, a finer k-mesh than the energies' moved an energy of adsorption by up to 0.03 eV (1.4%), a wider cell (where the site was the same) by 0.010 eV (0.5%), and more held layers by 0.12 eV (6.2%), where the percentages are of those energies' mean size. Its low work function can bring the program's warning of density in the vacuum, but 7.5 Å more vacuum moved the energies of NH₃, NH₂ and Br by under 0.001 eV (0.1% of their binding). Vibrations are taken on a rigid slab, so by the reduced mass the stretch of a bond to one of its N, other than H's, can be a quarter or more too low.", "method": "Plane-wave PAW DFT in our DFT code. rev-vdW-DF2 made the structures and vibrations, from starts that learned potentials proposed, and r²SCAN+rVV10, optB88-vdW and RPBE are single points on those structures. optB88-vdW is close kin to rev-vdW-DF2, so their agreement shows little, and RPBE has no dispersion, so it binds large fragments too weakly. A star marks what is adsorbed. Each fragment is alone in its cell on a clean face, where a film that grows is crowded and rough. Energies are electronic, with no zero-point energy unless they say so. The slab is Ti60N60, with its lowest 60 atoms held, in a cell of 1.34 nm² by 27.5 Å, with a dipole correction. Its k-mesh is 2×2 shifted for structures and 2×2 shifted for energies, which are extrapolated from a Gaussian smearing of 0.2 eV. Each energy had a search for lower electronic states. rev-vdW-DF2's also tested for a magnet, and the other methods have spin only where it found one. Wavenumbers are with the slab held still, so by the reduced mass the stretch of a bond to one of its atoms is too low, by up to about half where that atom is much the lighter. Reactants and products are each at their lowest found, and apart, from runs that aren't among those timed here. Atoms count as bonded within 1.22 times the sum of their covalent radii plus 0.1 Å, and hollows of different stacking aren't told apart.", "search": "The learned potential PET-MAD began 18 scans and 40 guesses with the bonds half made, and refined the lowest, which it also tried at 24 other places. Another learned potential climbed from 32 copies of the lowest tops. DFT tried 3 of the lowest paths, and a lower one may exist. Moves between sites and conformers are taken to be faster than the step. One calculator jumped between all these structures, which is the likely cause of any warning on its trajectory's energy.", "known_errors": ["Against 15 barriers of small molecules on Ru, Rh, Ir and NiAl, derived from measurements (three are those of functionals that match molecular beams, one of them RPBE), the mean absolute error was 0.41 eV (46% of the mean size) in rev-vdW-DF2, 0.50 (55%) in r²SCAN+rVV10, 0.35 (39%) in optB88-vdW and 0.16 (18%) in RPBE. On average rev-vdW-DF2 put the 7 from the gas 0.56 eV (77%) too low, the 5 splittings on the surface 0.29 eV (31%) too low and the 3 recombinations 0.28 eV (22%) too high. In rev-vdW-DF2, 29 differences between them of over 0.2 eV (0.87 on average) were 58% off, and 86% had the right sign. So rev-vdW-DF2 missed our pass mark (0.2 eV and 25%, with differences under 50% off and 85% right in sign). RPBE met it. Trends between faces are barely tested. No measured case had a halogen, a precursor or a large ligand, or was on Mo or a silicide.", "In all 26 whole reactions that were checked against tabulated enthalpies (of metal halides, carbonyls and RuO₄), all four methods put the way from the gaseous precursor to the film too far uphill, by a mean 1.6 to 1.9 eV a molecule (47% to 57% of the mean size). Their spread doesn't show this error, and how it's shared among the steps is unknown.", "A random 162 steps were searched again on PET-MAD alone, about three times as hard and from another seed. In rev-vdW-DF2 its top was over 0.1 eV lower (about 14% of a typical barrier) in 24, and that much higher in 11. Only 10 of the lower ones were converged saddles that lead to the products, and those were at most 0.5 eV lower.", "As a test of the program alone, VASP made r²SCAN+rVV10 single points on the same structures for 1099 steps of smaller fragments without spin. Its barriers differed from our DFT code's by a mean 0.004 eV (0.6% of their mean size), and by at most 0.03."], "outcome": "The top is a saddle that was converged on DFT's forces, with a negative curvature along its mode. DFT relaxations from its two sides gave the structures before and after it. Those could stop at 0.05 eV/Å, so either may be a shelf and no true minimum.", "top_above_the_reactants_eV": {"rev-vdW-DF2": 1.27, "r²SCAN+rVV10": 1.49, "optB88-vdW": 1.33, "RPBE": 0.2, "range": "1.29 eV, 120% of their mean size (0.22 eV without RPBE)"}, "reaction_energy_eV": {"rev-vdW-DF2": -0.89, "r²SCAN+rVV10": -0.93, "optB88-vdW": -0.91, "RPBE": -0.81, "range": "0.12 eV, 14% of their mean size (0.04 eV without RPBE)", "signs": "agree"}, "rates": {"about": "By transition-state theory, at kT/h over the highest in free energy of the top and the two sides, with no tunnelling, diffusion or count of equivalent paths. Where two fragments meet, a constant is per site, and is to be multiplied by both coverages. The adsorbate's atoms vibrate harmonically on a rigid slab, with imaginary modes and those under 50 cm⁻¹ raised to that, which understates the entropy of what is loosely bound.", "°C": [200, 300, 400], "forward": {"rev-vdW-DF2_zero_point_change_to_the_top_eV": -0.23, "rev-vdW-DF2_prefactor_over_the_top_at_300_°C_per_s": "1.1e+15", "log10_rate_constant_per_s": {"rev-vdW-DF2": [3.8, 5.9, 7.4], "r²SCAN+rVV10": [1.5, 4.0, 5.7], "optB88-vdW": [3.2, 5.4, 6.9], "RPBE": [13.0, 13.1, 13.1], "range": [11.5, 9.1, 7.4], "range_without_RPBE": [2.3, 1.9, 1.7]}}, "backward": {"rev-vdW-DF2_zero_point_change_to_the_top_eV": -0.19, "rev-vdW-DF2_prefactor_over_the_top_at_300_°C_per_s": "3.8e+14", "log10_rate_constant_per_s": {"rev-vdW-DF2": [-6.5, -2.8, -0.1], "r²SCAN+rVV10": [-9.3, -5.1, -2.1], "optB88-vdW": [-7.3, -3.4, -0.7], "RPBE": [3.5, 5.1, 6.3], "range": [12.8, 10.2, 8.4], "range_without_RPBE": [2.8, 2.3, 2.0]}}}, "in_rev-vdW-DF2": {"apart": {"Ti(N(CH3)2)3(NH2)(Cp)*": "N to 1 Ti (×3); H to 1 Ti", "Ti(HN(CH3)2)(N(CH3)2)2Cp(NH)*": "Ti to 1 N and 4 Ti; N to 1 Ti (×3); C to 1 Ti"}, "along_the_path": {"before": {"eV_against_the_top_on_the_structures_mesh": -0.38, "parting_N39–H40_Å": 1.03, "forming_N6–H40_Å": 2.27, "bonded": "N to 1 Ti"}, "top": {"eV_against_the_top_on_the_structures_mesh": 0.0, "parting_N39–H40_Å": 1.2, "forming_N6–H40_Å": 1.38, "bonded": "N to 1 Ti"}, "after": {"eV_against_the_top_on_the_structures_mesh": -1.1, "parting_N39–H40_Å": 2.42, "forming_N6–H40_Å": 1.03, "bonded": "N to 1 Ti"}}, "at_the_top": {"bonds_to_the_slab_Å": {"N39–Ti(s)": [1.98]}, "own_bonds_Å": {"Ti1–N6": 2.38, "C2–N6": 1.45, "N6–C7": 1.45, "Ti1–N15": 1.97, "C11–N15": 1.46, "N15–C16": 1.46, "Ti1–N24": 1.98, "C20–N24": 1.44, "N24–C25": 1.45, "Ti1–C29": 2.4, "Ti1–C31": 2.39, "C29–C31": 1.41, "Ti1–C33": 2.39, "C31–C33": 1.42, "Ti1–C35": 2.4, "C33–C35": 1.41, "Ti1–C37": 2.39, "C29–C37": 1.42, "C35–C37": 1.42, "Ti1–N39": 2.19, "N39–H40": 1.2}, "bader_charge_e": -0.57, "bader_charges_e": {"Ti1": 1.91, "C2": 0.34, "N6": -1.08, "C7": 0.34, "C11": 0.34, "N15": -1.07, "C16": 0.33, "C20": 0.36, "N24": -1.04, "C25": 0.33, "C29": -0.14, "C31": -0.14, "C33": -0.13, "C35": -0.11, "C37": -0.13, "N39": -1.31}, "work_function_eV": {"clean": 3.18, "with_it": 3.24}, "d_band_centre_of_the_bonded_atoms_when_clean_eV": 0.79, "largest_move_of_a_slab_atom_Å": 0.31, "wavenumbers_cm-1": "746i 27 33 40 54 70 74 84 93 114 129 130 142 156 169 181 185 202 205 223 232 238 253 255 260 265 281 283 291 294 356 365 381 391 426 451 487 533 541 582 593 601 649 744 787 798 806 831 838 863 894 919 937 948 1011 1023 1024 1034 1035 1040 1059 1061 1064 1066 1083 1100 1107 1119 1130 1134 1144 1193 1207 1214 1252 1357 1366 1369 1372 1379 1383 1396 1400 1403 1416 1418 1421 1426 1427 1430 1435 1436 1441 1443 1447 1451 1460 1482 1556 2720 2736 2790 2806 2819 2829 2839 2848 2868 2874 2877 2882 2945 2981 2991 3048 3054 3055 3083 3112 3136 3152 3160 3335", "structure_Å": "Ti1 0.00 0.00 4.07; C2 3.29 -0.43 4.15; H3 3.09 0.64 4.33; H4 4.07 -0.51 3.35; H5 3.76 -0.83 5.07; N6 2.07 -1.13 3.77; C7 2.36 -2.52 3.52; H8 1.51 -3.02 3.01; H9 3.25 -2.65 2.87; H10 2.56 -3.11 4.45; C11 0.14 1.64 6.62; H12 -0.55 1.22 7.39; H13 -0.44 2.35 6.02; H14 0.92 2.20 7.17; N15 0.72 0.59 5.80; C16 1.46 -0.31 6.68; H17 1.82 -1.18 6.14; H18 0.81 -0.66 7.52; H19 2.32 0.21 7.15; C20 -2.17 2.20 3.31; H21 -2.93 1.41 3.34; H22 -2.53 3.05 3.94; H23 -2.13 2.61 2.27; N24 -0.86 1.75 3.72; C25 0.07 2.85 3.56; H26 0.20 3.13 2.48; H27 -0.29 3.77 4.07; H28 1.06 2.61 3.97; C29 -2.02 -1.02 3.27; H30 -2.56 -0.60 2.42; C31 -1.01 -2.01 3.24; H32 -0.56 -2.43 2.34; C33 -0.60 -2.26 4.58; H34 0.18 -2.94 4.89; C35 -1.36 -1.43 5.43; H36 -1.27 -1.37 6.51; C37 -2.23 -0.65 4.63; H38 -2.93 0.09 5.00; N39 0.96 0.37 2.14; H40 1.66 -0.45 2.65; H41 1.43 1.27 2.28; Ti(s) 0.88 0.26 0.16"}}, "notes": ["Past the top further bonds part, to give Ti(N(CH3)2)2Cp(NH)* + HN(CH3)2*, so the path doesn't end at the equation's products, and any backward rate follows only from detailed balance."], "run_times": ["a search for a fragment's poses with the learned potential PET-MAD (161 atoms): 3,005 s on 16 vCPUs (Intel Xeon).", "a search for a step's saddles with the learned potential PET-MAD (161 atoms): 3,100 s on 16 vCPUs (AMD EPYC).", "rev-vdW-DF2 search for a saddle and its ends in our DFT code, with the learned potential PET-MAD choosing the steps, 2 runs (161 atoms): 3,320 to 9,162 s each on 16 vCPUs (Intel Xeon).", "rev-vdW-DF2 relaxation of a slab in our DFT code (120 atoms): 53 s on 16 vCPUs (AMD EPYC).", "rev-vdW-DF2 single point on a slab in our DFT code, with a search for lower electronic states, 3 runs (120 to 161 atoms): 42 to 694 s each on 16 vCPUs (AMD EPYC).", "r²SCAN+rVV10 single point on a slab in our DFT code, with a search for lower electronic states, 2 runs (120 to 161 atoms): 296 to 413 s each on 16 vCPUs (AMD EPYC, Intel Xeon).", "optB88-vdW single point on a slab in our DFT code, with a search for lower electronic states, 2 runs (120 to 161 atoms): 58 to 63 s each on 16 vCPUs (AMD EPYC).", "RPBE single point on a slab in our DFT code, with a search for lower electronic states, 2 runs (120 to 161 atoms): 42 to 71 s each on 16 vCPUs (AMD EPYC, Intel Xeon).", "searches for saddles and their ends with a learned potential, and not DFT (161 atoms): 32 s on one shared H100.", "rev-vdW-DF2 force constants of an adsorbate by finite differences in our DFT code, 7 runs (161 atoms): 1,391 to 3,070 s each on 16 vCPUs (AMD EPYC, Intel Xeon)."]}